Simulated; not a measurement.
{"formula": "Sc2UO6", "space_group": "P4_2/mnm", "property": "orbital make-up of the electronic states", "method": {"name": "r²SCAN, with Löwdin's projections of the states", "program": "our DFT code", "known_error": "In our tests on 61 crystals, our DFT code and VASP agreed within 0.05 eV on a centre and 1 point on a share nine times in ten, but another choice of orbitals often changes a share by 10 to 60% of itself, and typically moves a centre by 0.1 eV, or by 0.3 for an early metal's d and 0.7 for a metal's p."}, "notes": ["Our DFT code projects the states on free atoms' orbitals, made orthogonal by Löwdin's method, and our own script averages over energy, so counts and shares are approximate.", "A shell's centre is the mean energy of the middle 80% of its filled states, over all its element's atoms, and its marks are the means around their 10% and 90% points. Its count includes its share of the bonds, so a formally empty shell has one too.", "What a shell has below the lowest energy that is counted, as in the 2s bands of N, O and F, is left out, so its count can be short.", "Energies are from the valence-band top, and states are counted down to −12 eV. A shell may have gaps between its marks, so its centre is a mean and needn't be a level. Weight in a distant band can pull a mark far out, and the centre too.", "In reality the 5f states of U are much changed by spin–orbit coupling and by correlation, which are left out, so their figures are only a rough guide.", "The shares of the highest filled and the lowest empty state are means over any states that are degenerate with them. Those within 0.3 eV can differ, since a flatter band nearby can outweigh that state.", "The rest of the states lies in shells that aren't named, such as most elements' outer s, or in no orbital, as between the atoms. Most metals' empty p shells aren't projected on, so their neighbours' counts and shares take in part of that weight.", "The d shells of Sc and U are wide enough to take in part of the neighbours' states, so their weight in the filled states can be too high.", "The remaining notes are on the crystal's structure and ground state.", "Where empty 5f levels set the gap, that in r²SCAN can be far narrower than a hybrid functional's, and we haven't tested it against measurement.", "With spin–orbit coupling a gap in r²SCAN is usually too narrow, so it needn't be nearer the real one than the gap without."], "structure": {"cell": {"a": 4.857, "c": 9.815}, "sites": [["Sc", "4e", 0, 0, 0.3348], ["U", "2a", 0, 0, 0], ["O", "4f", 0.3048, 0.3048, 0], ["O", "8j", 0.3092, 0.3092, 0.3356]], "relaxed_in": "r²SCAN", "starting_structure": "a calculated one from the Alexandria database"}, "values": {"filled_shells": {"Sc 3d": {"electrons_per_atom": 1.1, "centre_eV": -2.57, "lower_mark_eV": -3.8, "upper_mark_eV": -1.0}, "U 6d": {"electrons_per_atom": 1.6, "centre_eV": -3.34, "lower_mark_eV": -4.1, "upper_mark_eV": -1.9}, "U 5f": {"electrons_per_atom": 2.4, "centre_eV": -1.9, "lower_mark_eV": -3.1, "upper_mark_eV": -0.6}, "O 2p": {"electrons_per_atom": 4.7, "centre_eV": -2.09, "lower_mark_eV": -3.7, "upper_mark_eV": -0.6}}, "shares_within_0.3_eV_of_the_valence_band_top_percent": {"O 2p": 86, "U 5f": 7, "Sc 3d": 1, "the rest": 6}, "shares_within_0.3_eV_of_the_conduction_band_bottom_percent": {"U 5f": 98, "O 2p": 1}, "shares_of_the_highest_filled_state_percent": {"O 2p": 94, "U 5f": 3, "the rest": 3}, "shares_of_the_lowest_empty_state_percent": {"U 5f": 98, "O 2p": 1}}, "ground_state": {"method": "r²SCAN", "program": "our DFT code", "energy_above_hull_meV_per_atom": 0, "magnetic_order": "none"}, "run_times": {"this_property": ["Our DFT code, r²SCAN single point with density of states (18 atoms, 75 k-points, 864-point k-mesh for the density of states): 32 s on 16 vCPUs (Intel Xeon)."]}}